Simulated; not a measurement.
{"formula": "LiTlZnBr4", "space_group": "P2_1/m", "property": "spin–orbit splittings at the band edges", "method": {"name": "r²SCAN with spin–orbit coupling", "program": "dft", "known_error": "In our tests on 11 semiconductors with no atom heavier than tellurium, r²SCAN's split-off energies were typically 5% under the measured ones (in Carrier and Wei, arXiv:cond-mat/0403409), while its gaps are usually too narrow, and its spin splittings have had only one test against measurement (Sakano et al., arXiv:1205.3005)."}, "notes": ["The bands, and so the gap, were made self-consistent with spin–orbit coupling, with no atom moved.", "The crystal has an inversion, which with time reversal keeps every level twofold, so no band's spins are split.", "Coordinates of k are in the reciprocal axes of the conventional cell.", "The remaining notes are on the crystal's structure and ground state.", "Without spin–orbit coupling, the gap in r²SCAN+rVV10 of a halide of Tl or Pb is typically about 10% too narrow.", "With spin–orbit coupling a gap in r²SCAN+rVV10 is usually too narrow, so it needn't be nearer the real one than the gap without."], "structure": {"cell": {"a": 6.4, "b": 7.384, "c": 8.751, "beta": 105.23}, "sites": [["Li", "2e", 0.2048, 0.25, 0.3532], ["Tl", "2e", 0.2875, 0.25, 0.932], ["Zn", "2e", 0.6982, 0.25, 0.3271], ["Br", "2e", 0.8697, 0.25, 0.1075], ["Br", "2e", 0.9912, 0.25, 0.5592], ["Br", "4f", 0.446, 0.0007, 0.2781]], "relaxed_in": "r²SCAN+rVV10", "starting_structure": "a calculated one from the Alexandria database"}, "values": {"r²SCAN_gap_without_the_coupling_eV": 4.08, "r²SCAN_gap_with_the_coupling_eV": 3.72, "valence_top_at": "zone-boundary point k = (0, 0, 0.5)", "conduction_bottom_at": "zone-boundary point k = (0.5, 0, 0)", "valence_spin_splitting_meV": 0, "valence_spin_splitting_coefficient_α_eV_Å": 0, "conduction_spin_splitting_meV": 0, "conduction_spin_splitting_coefficient_α_eV_Å": 0}, "ground_state": {"method": "r²SCAN+rVV10", "program": "dft", "energy_above_hull_meV_per_atom": 34, "magnetic_order": "none"}, "notes_on_the_results": {"notes": ["Without the coupling, neither edge is a threefold level that lies clear of the other bands, so no split-off energy is given."]}, "run_times": {"this_property": ["r²SCAN single point (14 atoms, 24 k-points): 9 s on 4 vCPUs (Intel Xeon).", "r²SCAN single point (14 atoms, 120 k-points): 8 s on 16 vCPUs (Intel Xeon).", "r²SCAN single point with band energies, 3 runs (14 atoms, 24 k-points): from 5 s (bands at 43 k-points) to 12 s (bands at 85 k-points) on 16 vCPUs, summing to 28 s.", "r²SCAN single point with band energies (14 atoms, 24 k-points, bands at 17 k-points): 13 s on 4 vCPUs (Intel Xeon).", "r²SCAN+SOC single point with band energies (14 atoms, 24 k-points, with a search for the band edges over many further k-points): 25 s on 16 vCPUs (Intel Xeon).", "Together these used 18 vCPU-minutes."]}}